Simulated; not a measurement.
{"formula": "Sr5Pu5O18", "space_group": "P-1", "property": "relaxed structure and formation energy", "method": {"name": "r²SCAN+U (U = 1 eV on Pu)", "program": "dft", "known_error": "On 18 oxides and halides of Np and Pu in our tests, each left out of the fit of its elements' energies, it missed measured formation enthalpies by 0.04 eV per atom on average, but, partly against estimated enthalpies, it put some halides 0.05 to 0.27 too low."}, "notes": ["The values with spin–orbit coupling rest on a further run, with no atom moved and the spins started along c. All the others leave it out.", "The hull is built from a list of measured and predicted phases of these elements, in the same method. Most of those were relaxed by a learned potential and then loosely by DFT, which in a few left the potential's cell as it was.", "The energies of the metals with a U, and of O₂, F₂ and Cl₂, each have a shift that is fitted to measured formation enthalpies.", "The density takes Pu's mass number as 244.", "A label such as Sr1 counts that element's sites, in the structure's order.", "The formation energy is relative to fcc Sr (ferromagnetic in r²SCAN, unlike the real metal; the moments lower that metal by about 8 meV per Sr atom), Pu's fitted energy and O₂'s fitted energy.", "Our list of phases has no other structure of this formula, so none was compared.", "The moments on plutonium are the spins alone, without the orbital moment, which opposes the spin and is usually as large or larger. The real moments on plutonium, and their order, may be quite different, or they may vanish.", "Plutonium has no stable isotope, so this crystal is radioactive.", "Its gap is called direct or indirect in the zone of the magnetic cell, which is twice as large as the crystal's primitive cell and folds its bands.", "The formation energy isn't corrected for spin–orbit coupling.", "In our tests on NpO₂ and PuO₂, the gap in r²SCAN+U was 0.9 to 1.4 eV too narrow (against the measured gaps in McCleskey et al., J. Appl. Phys. 113, 013515, 2013).", "r²SCAN+U can choose the wrong magnetic order, or give one to a crystal that really has none."], "caution": "Some of these results are doubtful; see the notes after them.", "values": {"formation_energy_eV_per_atom": -3.199, "energy_above_hull_meV_per_atom": 0, "band_gap_eV": 1.53, "gap_is_direct": false, "least_direct_gap_eV": 1.55, "density_g_per_cm3": 7.66, "volume_Å3_per_atom": 15.08, "magnetic_order": "antiferromagnetic", "kind_of_order_is_decided_in_this_method": true, "net_moment_μB_per_formula_unit": 0.0, "band_gap_with_spin_orbit_eV": 1.46, "dimensions_of_bonding": 3, "is_polar": false, "nearest_neighbours_Å": {"Pu–O": 1.96, "Sr–O": 2.41}, "neighbours": {"Sr1 and Sr3": "8 O at 2.41 to 2.78 Å", "Sr2": "7 O at 2.45 to 2.62 Å", "Pu1": "6 O (2 at 1.97, 2 at 2.04 and 2 at 2.23 Å) [PuO₆ octahedron, uneven bonds, angles 80 to 100°]", "Pu2": "7 O (2 at 1.96 to 1.98 and 5 at 2.24 to 2.51 Å, the nearest two 175° apart)", "Pu3": "7 O (2 at 1.97 to 1.98 and 5 at 2.24 to 2.72 Å, the nearest two 174° apart)", "O1": "3 Pu (1 at 2.04, 1 at 2.37 and 1 at 2.72 Å, the nearest two 140° apart) and 1 Sr at 2.72 Å", "O2, O4, O5, O6 and O8": "1 Pu at 1.96 to 1.98 Å and 3 Sr at 2.41 to 2.68 Å", "O3": "3 Pu (1 at 2.24 and 2 at 2.32 Å) and 1 Sr at 2.52 Å", "O7 and O9": "3 Pu at 2.23 to 2.51 Å and 1 Sr at 2.72 to 2.78 Å"}, "shortest_distances_of_other_pairs_Å": {"Sr–Pu": 3.63, "Pu–Pu": 3.82, "Sr–Sr": 3.85}, "lowest_mixture_of_other_formulas": [{"formula": "Sr2Pu2O7", "space_group": "P-1", "share_of_atoms": 0.786, "formation_energy_eV_per_atom": -3.25, "structure_is_by_analogy": true}, {"formula": "SrPuO4", "space_group": "Pbcm", "share_of_atoms": 0.214, "formation_energy_eV_per_atom": -2.991, "structure_is_by_analogy": true}], "energy_above_that_mixture_meV_per_atom": -4}, "structure": {"cell": {"a": 6.966, "b": 7.618, "c": 8.625, "alpha": 99.83, "beta": 97.49, "gamma": 107.42}, "sites": [["Sr", "1a", 0, 0, 0], ["Sr", "2i", 0.199, 0.3969, 0.4207], ["Sr", "2i", 0.4032, 0.8059, 0.8061], ["Pu", "1c", 0, 0.5, 0], ["Pu", "2i", 0.2125, 0.9228, 0.4159], ["Pu", "2i", 0.3803, 0.3023, 0.8065], ["O", "2i", 0.0123, 0.7299, 0.167], ["O", "2i", 0.0177, 0.6688, 0.8497], ["O", "2i", 0.1365, 0.1514, 0.5871], ["O", "2i", 0.1748, 0.7169, 0.5335], ["O", "2i", 0.247, 0.109, 0.282], ["O", "2i", 0.3339, 0.103, 0.9317], ["O", "2i", 0.3334, 0.5589, 0.0027], ["O", "2i", 0.4564, 0.4986, 0.6828], ["O", "2i", 0.5043, 0.897, 0.3489]], "relaxed_in": "r²SCAN+U (U = 1 eV on Pu)", "before_relaxation": {"source": "a guess, made by putting other elements into another crystal's structure, and relaxing or resizing it with learned potentials", "space_group": "P-1", "cell": {"a": 6.93, "b": 7.687, "c": 8.664, "alpha": 100.43, "beta": 98, "gamma": 107.44}, "sites": [["Sr", "1a", 0, 0, 0], ["Sr", "2i", 0.1994, 0.3963, 0.4187], ["Sr", "2i", 0.4008, 0.8043, 0.8071], ["Pu", "1c", 0, 0.5, 0], ["Pu", "2i", 0.2107, 0.9212, 0.4127], ["Pu", "2i", 0.3777, 0.3017, 0.806], ["O", "2i", 0.0045, 0.7306, 0.1728], ["O", "2i", 0.021, 0.6702, 0.8512], ["O", "2i", 0.1398, 0.1494, 0.5856], ["O", "2i", 0.1743, 0.7177, 0.5286], ["O", "2i", 0.2483, 0.1067, 0.2813], ["O", "2i", 0.3347, 0.1023, 0.9282], ["O", "2i", 0.3355, 0.56, 0.0083], ["O", "2i", 0.4545, 0.4979, 0.6851], ["O", "2i", 0.499, 0.8913, 0.3491]]}}, "notes_on_the_results": {"notes": ["DFT reaches this structure both by itself and after a learned potential has taken the relaxation's first steps. No distortion of lower symmetry was looked for, except any that an order of spins or orbitals brings, so the crystal may be unstable against one.", "Through their 8 O, Sr1 and Sr3 each share edges with 6 Sr and 6 Pu. Through its 7 O, Sr2 shares edges with 6 Sr and 3 Pu, and corners with 3 Pu. Through its 6 O, Pu1 shares edges with 4 Sr and 2 Pu, and corners with 2 Sr and 4 Pu (Pu–O–Pu 134 to 140°). Through their 7 O, Pu2 and Pu3 each share edges with 5 Sr and 4 Pu, and corners with 1 Sr and 2 Pu.", "The relaxed crystal is itself among the listed phases, one built by analogy with a form of Sr₅U₅O₁₈.", "Occupations of the f shells' natural orbitals, out of 1 for each spin, with U = 1 eV on Pu: Pu1, majority 0.99, 0.98, 0.55, 0.47, 0.26, 0.21, 0.18 and minority 0.34, 0.28, 0.20, 0.15, 0.14, 0.08, 0.00; Pu2, majority 0.99 × 2, 0.98, 0.54, 0.22, 0.18, 0.13 and minority 0.28, 0.15, 0.13, 0.10, 0.05, 0.04, 0.02; Pu3, majority 0.99 × 3, 0.53, 0.24, 0.19, 0.11 and minority 0.28, 0.17, 0.14, 0.09, 0.05, 0.04, 0.01. These 5f orbitals are found without spin–orbit coupling, which would mix them, so the real states are combinations of them.", "The electrons with a U may settle in several states, and this is the lowest that a search found in this cell."]}, "run_times": {"relaxation_and_ground_state": ["The learned potential PET-OMat, first guess at the structure, which DFT may not use (28 atoms): 8 s on 4 vCPUs (AMD EPYC).", "r²SCAN+U single point, 57 runs (spin-polarised): from 11 s (28 atoms, 18 k-points, light settings) to 6.6 min (28 atoms, 36 k-points) on 16 vCPUs, summing to 62 min.", "r²SCAN+U single point (28 atoms, 18 k-points, light settings): 2.8 min on 4 vCPUs (Intel Xeon).", "r²SCAN+U search for the lowest filling of the orbitals, 2 runs (28 atoms, 8 k-points, spin-polarised, light settings): 2.0 to 2.6 min each on 4 vCPUs (Intel Xeon).", "r²SCAN+U search for the lowest filling of the orbitals (56 atoms, 4 k-points, spin-polarised, light settings): 45 s on 16 vCPUs (Intel Xeon).", "r²SCAN+U relaxation, 2 runs (28 atoms, 36 k-points, spin-polarised): 9.7 min (7 steps) and 9.8 min (9 steps) on 16 vCPUs (Intel Xeon).", "r²SCAN+U single point with band energies, 3 runs (56 atoms, spin-polarised): from 2.4 min (12 k-points, bands at 11 k-points) to 16 min (64 k-points, bands at 62 k-points) on 16 vCPUs, summing to 24 min.", "r²SCAN+U+SOC single point with band energies (56 atoms, 12 k-points, bands at 11 k-points): 26 min on 32 vCPUs (Intel Xeon).", "Together these used 42 vCPU-hours."]}}